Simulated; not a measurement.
{"formula": "KNa2RhBr6", "space_group": "R3", "property": "relaxed structure and formation energy", "method": {"name": "r²SCAN+rVV10", "program": "dft"}, "notes": ["A learned potential took the relaxation's first steps, and DFT finished it. No distortion of lower symmetry was looked for, except any that an order of spins or orbitals brings, so the crystal may be unstable against one.", "The hull is built from a list of measured and predicted phases of these elements, in the same method. Most of those were relaxed by a learned potential and then loosely by DFT, which in a few left the potential's cell as it was.", "In our tests the cohesive energies of 22 transition metals missed by 0.4 eV per atom on average, and a compound carries its elements' errors in proportion.", "A label such as Na1 counts that element's sites, in the structure's order.", "The formation energy is relative to bcc K, bcc Na, fcc Rh and solid Br₂.", "Our list of phases has no other structure of this formula, so none was compared.", "In our tests on compounds of Rh, Ir, Pd, Pt or Au with oxygen or a halogen, the gap in r²SCAN+rVV10 was typically 30 to 50% narrower than HSE06's, which may itself be too wide."], "values": {"formation_energy_eV_per_atom": -1.268, "energy_above_hull_meV_per_atom": 73, "cohesive_energy_eV_per_atom": 3.06, "band_gap_eV": 1.98, "gap_is_direct": true, "least_direct_gap_eV": 1.98, "density_g_per_cm3": 3.81, "volume_Å3_per_atom": 29.11, "magnetic_order": "none", "dimensions_of_bonding": 3, "is_polar": true, "nearest_neighbours_Å": {"Rh–Br": 2.49, "Na–Br": 2.86, "K–Br": 3.11}, "neighbours": {"K": "6 Br (3 at 3.11 and 3 at 3.29 Å) [KBr₆ octahedron, angles 84 to 99°]", "Na1": "6 Br (3 at 2.86 and 3 at 3.00 Å) [NaBr₆ octahedron, angles 73 to 100°]", "Na2": "6 Br (3 at 2.91 and 3 at 3.02 Å) [NaBr₆ octahedron, angles 70 to 102°]", "Rh": "6 Br (3 at 2.49 and 3 at 2.52 Å) [RhBr₆ octahedron]", "Br1": "1 Rh at 2.52 Å, 2 Na at 2.91 and 3.00 Å and 1 K at 3.29 Å", "Br2": "1 Rh at 2.49 Å, 2 Na at 2.86 and 3.02 Å and 1 K at 3.11 Å"}, "shortest_distances_of_other_pairs_Å": {"K–Na": 3.66, "Na–Rh": 3.75}, "lowest_mixture_of_other_formulas": [{"formula": "NaBr", "space_group": "Fm-3m", "share_of_atoms": 0.4, "formation_energy_eV_per_atom": -1.8, "structure_is_from": "the Materials Project"}, {"formula": "K3RhBr6", "space_group": "P2_1/c", "share_of_atoms": 0.333, "formation_energy_eV_per_atom": -1.413, "structure_is_by_analogy": true}, {"formula": "RhBr3", "space_group": "C2/m", "share_of_atoms": 0.267, "formation_energy_eV_per_atom": -0.563, "structure_is_from": "the Materials Project"}], "energy_above_that_mixture_meV_per_atom": 73}, "structure": {"cell": {"a": 7.201, "c": 19.445}, "sites": [["K", "3a", 0, 0, 0], ["Na", "3a", 0, 0, 0.1881], ["Na", "3a", 0, 0, 0.7067], ["Rh", "3a", 0, 0, 0.5137], ["Br", "9b", 0.0477, 0.3758, 0.1068], ["Br", "9b", 0.0674, 0.6876, 0.257]], "relaxed_in": "r²SCAN+rVV10", "before_relaxation": {"source": "a calculated one from the Alexandria database", "space_group": "R3", "cell": {"a": 7.379, "c": 19.791}, "sites": [["K", "3a", 0, 0, 0], ["Na", "3a", 0, 0, 0.1926], ["Na", "3a", 0, 0, 0.7122], ["Rh", "3a", 0, 0, 0.517], ["Br", "9b", 0.0518, 0.3783, 0.1109], ["Br", "9b", 0.0728, 0.6885, 0.26]]}}, "notes_on_the_results": {"notes": ["Through its 6 Br, Na1 shares edges with 3 Rh, and corners with 6 Na (Na–Br–Na 118 to 139°). Through its 6 Br, Na2 shares a face with 1 Rh, and corners with 6 Na (Na–Br–Na 118 to 139°) and 3 Rh. Through its 6 Br, Rh shares a face with 1 Na, edges with 3 Na, and corners with 3 Na. That count leaves out K.", "No moments survive from a start with parallel spins.", "The band gap is direct, at the zone-boundary point k = (0, 0.5, 1). Here k is in the reciprocal axes of the conventional cell."], "on_the_method": {"known_error": "On compounds with a large volume per atom in our tests, it missed measured formation enthalpies by 0.06 eV per atom and volumes by 1.7% on average. Its competing phases and elements may have used any of our builds. Put on one zero, their energies agreed within 0.13 meV per atom in nine of ten, but about one magnetic run in fifty ended in another state."}}, "run_times": {"relaxation_and_ground_state": ["The learned potential PET-MAD, first guess at the structure, which DFT may not use (10 atoms): 11 s on 4 vCPUs (AMD EPYC).", "r²SCAN+rVV10 single point, 2 runs (10 atoms): 9 s (50 k-points, spin-polarised) and 9 s (5×5×5 k-mesh) on 4 vCPUs (AMD EPYC).", "r²SCAN+rVV10 relaxation (10 atoms, 50 k-points, 5 steps): 5 s on 16 vCPUs (AMD EPYC).", "r²SCAN+rVV10 single point with band energies (10 atoms, 50 k-points, bands at 42 k-points): 5 s on 16 vCPUs (AMD EPYC).", "r²SCAN+rVV10 single point with band energies (10 atoms, 50 k-points, bands at 15 k-points): 8 s on 4 vCPUs (AMD EPYC).", "Together these used 5.1 vCPU-minutes."]}}